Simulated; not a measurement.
{"formula": "SrCu2Sb2", "space_group": "C2/m", "property": "relaxed structure and formation energy", "method": {"name": "r²SCAN", "program": "dft", "known_error": "On compounds other than oxides and halides in our tests, it missed measured formation enthalpies by 0.06 eV per atom and volumes by 1.6% on average. Its competing phases and elements may have used any of our builds. Put on one zero, their energies agreed within 0.13 meV per atom in nine of ten, but about one magnetic run in fifty ended in another state."}, "notes": ["A learned potential took the relaxation's first steps, and DFT finished it. No distortion of lower symmetry was looked for, except any that an order of spins or orbitals brings, so the crystal may be unstable against one.", "The values with spin–orbit coupling rest on a further run, with no atom moved. All the others leave it out.", "The hull is built from a list of measured and predicted phases of these elements, in the same method. Most of those were relaxed by a learned potential and then loosely by DFT, which in a few left the potential's cell as it was.", "In our tests the cohesive energies of 22 transition metals missed by 0.4 eV per atom on average, and a compound carries its elements' errors in proportion.", "The states at the Fermi level are averaged over about 0.1 eV.", "The formation energy is relative to fcc Sr (ferromagnetic in r²SCAN, unlike the real metal; the moments lower that metal by about 8 meV per Sr atom), fcc Cu and rhombohedral Sb."], "values": {"formation_energy_eV_per_atom": -0.496, "energy_above_hull_meV_per_atom": 7, "cohesive_energy_eV_per_atom": 3.43, "band_gap_eV": 0.0, "states_at_fermi_level_per_eV_per_atom": 0.15, "unenhanced_sommerfeld_coefficient_mJ_per_K2_per_mol_of_atoms": 0.37, "density_g_per_cm3": 6.7, "volume_Å3_per_atom": 22.7, "magnetic_order": "none", "formation_energy_with_spin_orbit_eV_per_atom": -0.494, "band_gap_with_spin_orbit_eV": 0.0, "states_at_fermi_level_with_spin_orbit_per_eV_per_atom": 0.16, "dimensions_of_bonding": 3, "is_polar": false, "nearest_neighbours_Å": {"Cu–Cu": 2.5, "Cu–Sb": 2.64, "Sr–Sb": 3.34}, "neighbours": {"Sr": "8 Sb (2 at 3.34, 4 at 3.54 and 2 at 3.81 Å) and 8 Cu (4 at 3.36 and 4 at 3.77 Å) [2 more Sb at 3.98 Å]", "Cu": "1 Cu at 2.50 Å, 4 Sb (2 at 2.64 and 2 at 2.65 Å) and 4 Sr (2 at 3.36 and 2 at 3.77 Å) [2 more Cu at 3.33 Å]", "Sb": "4 Cu (2 at 2.64 and 2 at 2.65 Å), 1 Sb at 3.01 Å and 4 Sr (1 at 3.34, 2 at 3.54 and 1 at 3.81 Å) [1 more Sb at 3.55 Å]"}, "lowest_mixture_of_other_formulas": [{"formula": "SrCuSb", "space_group": "P6_3/mmc", "share_of_atoms": 0.6, "formation_energy_eV_per_atom": -0.835, "structure_is_from": "the Materials Project"}, {"formula": "Cu", "share_of_atoms": 0.2}, {"formula": "Sb", "share_of_atoms": 0.2}], "energy_above_that_mixture_meV_per_atom": 6}, "measured": ["Measured on SrCu2Sb2 (P4/nmm): Sommerfeld coefficient 0.78 mJ/(K² mol of atoms) (below 3.5 K, by relaxation calorimetry, on a single crystal).", "Measured on SrCu2Sb2 (P4/nmm): band gap 0 eV (a metal, no gap)."], "structure": {"cell": {"a": 6.507, "b": 6.418, "c": 6.235, "beta": 119.33}, "sites": [["Sr", "2a", 0, 0, 0], ["Cu", "4h", 0, 0.1947, 0.5], ["Sb", "4i", 0.4115, 0, 0.7276]], "relaxed_in": "r²SCAN", "before_relaxation": {"source": "a calculated one from the Alexandria database", "space_group": "C2/m", "cell": {"a": 6.538, "b": 6.492, "c": 6.261, "beta": 118.96}, "sites": [["Sr", "2a", 0, 0, 0], ["Cu", "4h", 0, 0.1949, 0.5], ["Sb", "4i", 0.4113, 0, 0.726]]}}, "notes_on_the_results": {"notes": ["The crystal lies 7 meV per atom above another structure of this formula, one from the Materials Project in space group P4/nmm. That structure has a formation energy of −0.503 eV per atom and 22.5 Å³ per atom, and is listed with 10 atoms in its primitive cell. On its own mesh of k-points, that structure's gap is zero in r²SCAN. The Materials Project or the COD lists a sample in that space group.", "No lower state came from starting with parallel spins.", "It has no gap, as the valence and conduction bands overlap, by at least 0.60 eV.", "With spin–orbit coupling it has no gap, as the valence and conduction bands overlap by at least 0.53 eV. Without it there is none, as they overlap by at least 0.60 eV. The two overlaps come from different k-points, so a change in them needn't all be the coupling's."]}, "run_times": {"relaxation_and_ground_state": ["The learned potential PET-MAD, first guess at the structure, which DFT may not use (5 atoms): 12 s on 4 vCPUs (AMD EPYC).", "r²SCAN single point, 5 runs (5 atoms): from 9 s (288 k-points, light settings) to 29 s (864 k-points) on 4 vCPUs (Intel Xeon), summing to 83 s.", "r²SCAN relaxation (5 atoms, 360 k-points, 6 steps): 16 s on 16 vCPUs (Intel Xeon).", "r²SCAN single point with band energies, 2 runs (5 atoms, 384 k-points): 11 s (bands at 521 k-points) and 16 s (bands at 1,916 k-points) on 16 vCPUs.", "r²SCAN single point with band energies, 2 runs (5 atoms, 384 k-points): 16 s (bands at 45 k-points) and 17 s (bands at 41 k-points) on 4 vCPUs (Intel Xeon).", "r²SCAN single point with density of states (5 atoms, 175 k-points, 1,400-point k-mesh for the density of states): 7 s on 16 vCPUs (AMD EPYC).", "r²SCAN+SOC single point with density of states (5 atoms, 175 k-points, 1,400-point k-mesh for the density of states): 17 s on 16 vCPUs (AMD EPYC).", "r²SCAN+SOC single point with band energies (5 atoms, 175 k-points, bands at 14 k-points): 12 s on 16 vCPUs (Intel Xeon).", "Together these used 30 vCPU-minutes."]}}